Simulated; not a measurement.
{"formula": "Tl3MgHg2F9", "space_group": "P-3m1", "property": "spin–orbit splittings at the band edges", "method": {"name": "r²SCAN with spin–orbit coupling", "program": "dft", "known_error": "In our tests on 11 semiconductors with no atom heavier than tellurium, r²SCAN's split-off energies were typically 5% under the measured ones (in Carrier and Wei, arXiv:cond-mat/0403409), while its gaps are usually too narrow, and its spin splittings have had only one test against measurement (Sakano et al., arXiv:1205.3005)."}, "notes": ["The bands, and so the gap, were made self-consistent with spin–orbit coupling, with no atom moved.", "The crystal has an inversion, which with time reversal keeps every level twofold, so no band's spins are split.", "The remaining notes are on the crystal's structure and ground state.", "Without spin–orbit coupling, the gap in r²SCAN of a halide of Tl or Pb is typically about 10% too narrow.", "With spin–orbit coupling a gap in r²SCAN is usually too narrow, so it needn't be nearer the real one than the gap without."], "structure": {"cell": {"a": 6.181, "c": 7.483}, "sites": [["Tl", "1a", 0, 0, 0], ["Tl", "2d", "1/3", "2/3", 0.3151], ["Mg", "1b", 0, 0, 0.5], ["Hg", "2d", "1/3", "2/3", 0.8072], ["F", "3e", 0.5, 0, 0], ["F", "6i", 0.1508, 0.8492, 0.6539]], "relaxed_in": "r²SCAN", "starting_structure": "a calculated one from the Alexandria database"}, "values": {"r²SCAN_gap_without_the_coupling_eV": 3.44, "r²SCAN_gap_with_the_coupling_eV": 3.3, "valence_top_at": "A", "conduction_bottom_at": "L", "valence_spin_splitting_meV": 0, "valence_spin_splitting_coefficient_α_eV_Å": 0, "conduction_spin_splitting_meV": 0, "conduction_spin_splitting_coefficient_α_eV_Å": 0}, "ground_state": {"method": "r²SCAN", "program": "dft", "energy_above_hull_meV_per_atom": 27, "magnetic_order": "none"}, "notes_on_the_results": {"notes": ["Without the coupling, neither edge is a threefold level that lies clear of the other bands, so no split-off energy is given."]}, "run_times": {"this_property": ["r²SCAN+SOC single point with band energies (15 atoms, 36 k-points, with a search for the band edges over many further k-points): 8 s on 16 vCPUs (AMD EPYC)."]}}